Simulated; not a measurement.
{"formula": "Dy2Cu(SO4)2(TeO3)2", "space_group": "P-1", "property": "relaxed structure and formation energy", "method": {"name": "r²SCAN", "program": "our DFT code", "known_error": "On compounds of trivalent lanthanides with 4f in the core in our tests, it missed measured volumes by 1.5% and five formation enthalpies by 0.1 eV per atom on average. Its competing phases and elements may have used any of our builds. Put on one zero, their energies agreed within 0.13 meV per atom in nine of ten, but about one magnetic run in fifty ended in another state."}, "notes": ["A learned potential took the relaxation's first steps, and DFT finished it. No distortion of lower symmetry was looked for, except any that an order of spins or orbitals brings, so the crystal may be unstable against one.", "The values with spin–orbit coupling rest on a further run, with no atom moved and the spins started along c. All the others leave it out.", "The hull is built from a list of measured and predicted phases of these elements, in the same method. Most of those were relaxed by a learned potential and then loosely by DFT, which in a few left the potential's cell as it was.", "A label such as O1 counts that element's sites, in the structure's order.", "Our list of phases has no other structure of this formula, so none was compared.", "Dy is calculated as trivalent, with its 4f electrons held in the core, so their moment and levels are left out. Its PAW file is pslibrary's, regenerated with an added f projector that was set by agreement with VASP.", "Holding 4f in the core leaves false steps in formation energy from one lanthanide to the next. In our tests against measurement, and relative to La₂O₃, the sesquioxides in plain r²SCAN are bound too weakly by 0.4 eV for each Pr, 0.25 for Nd and 0.1 for Sm, and too strongly by up to 0.1 for Tb to Er and 0.2 for Tm. Gd's and Lu's, with 4f in the valence, are 0.15 and 0.2 too weak on that scale. The steps are smaller in alloys. The energy above the hull mostly cancels these steps. r²SCAN binds monovalent Cu in oxides too weakly against divalent Cu and the metal, by about 0.1 eV for each Cu atom in our test against measurement. So it makes Cu₂O unstable against CuO and Cu, though the real one is stable. A frozen 4f shell overstates the lanthanides' contraction. In our r²SCAN tests against measured cells, insulators' volumes were typically 2% too large with Pr or Nd and 1 to 2% too small with Dy to Tm, against 0.5% too large with Y, La or Lu.", "Its gap is called direct or indirect in the zone of the magnetic cell, which is twice as large as the crystal's primitive cell and folds its bands.", "Its values with spin–orbit coupling are our DFT code's without it, plus the changes that VASP finds in r²SCAN, since our DFT code can't add it with our PAW files that hold 4f electrons in the core.", "r²SCAN can choose the wrong magnetic order, or give one to a crystal that really has none."], "caution": "Some of these results are doubtful; see the notes after them.", "structure": {"cell": {"a": 5.159, "b": 7.832, "c": 8.118, "alpha": 62.38, "beta": 74.08, "gamma": 85.28}, "sites": [["Dy", "2i", 0.066, 0.2501, 0.5209], ["Cu", "1a", 0, 0, 0], ["Te", "2i", 0.4926, 0.7273, 0.1531], ["S", "2i", 0.257, 0.7459, 0.7504], ["O", "2i", 0.1413, 0.743, 0.9371], ["O", "2i", 0.1485, 0.5837, 0.7385], ["O", "2i", 0.1763, 0.921, 0.5934], ["O", "2i", 0.2524, 0.9275, 0.1569], ["O", "2i", 0.2536, 0.5591, 0.3888], ["O", "2i", 0.2708, 0.1866, 0.7562], ["O", "2i", 0.4469, 0.2599, 0.287]], "relaxed_in": "r²SCAN", "before_relaxation": {"source": "a measured one from the Crystallography Open Database", "space_group": "P-1", "cell": {"a": 5.171, "b": 7.83, "c": 8.118, "alpha": 62.48, "beta": 73.96, "gamma": 85.17}, "sites": [["Dy", "2i", 0.069, 0.2502, 0.5191], ["Cu", "1a", 0, 0, 0], ["Te", "2i", 0.4919, 0.7291, 0.1537], ["S", "2i", 0.2549, 0.7462, 0.7534], ["O", "2i", 0.1366, 0.7464, 0.9387], ["O", "2i", 0.1454, 0.583, 0.7432], ["O", "2i", 0.1784, 0.9209, 0.5931], ["O", "2i", 0.2533, 0.9283, 0.1569], ["O", "2i", 0.2552, 0.5607, 0.3895], ["O", "2i", 0.2697, 0.188, 0.7563], ["O", "2i", 0.45, 0.2618, 0.2817]]}}, "values": {"formation_energy_eV_per_atom": -1.997, "energy_above_hull_meV_per_atom": 0, "band_gap_eV": 1.68, "gap_is_direct": true, "least_direct_gap_eV": 1.68, "density_g_per_cm3": 5.54, "volume_Å3_per_atom": 13.29, "magnetic_order_without_4f_moments": "antiferromagnetic", "kind_of_order_is_decided_in_this_method": true, "net_moment_without_4f_moments_μB_per_formula_unit": 0.0, "formation_energy_with_spin_orbit_eV_per_atom": -1.989, "band_gap_with_spin_orbit_eV": 1.67, "dimensions_of_bonding": 3, "is_polar": false, "nearest_neighbours_Å": {"S–O": 1.46, "Te–O": 1.88, "Cu–O": 1.94, "Dy–O": 2.27}, "neighbours": {"Dy": "8 O at 2.27 to 2.51 Å", "Cu": "6 O (2 at 1.94, 2 at 2.04 and 2 at 2.31 Å) [CuO₆ octahedron, uneven bonds, angles 86 to 94°]", "Te": "3 O (1 at 1.88, 1 at 1.89 and 1 at 1.92 Å) [TeO₃ trigonal pyramid]", "S": "4 O at 1.46 to 1.50 Å", "O1": "1 S at 1.46 Å and 1 Cu at 2.31 Å (S–O–Cu 128°)", "O2 and O7": "1 S at 1.47 to 1.48 Å and 1 Dy at 2.31 to 2.42 Å", "O3": "1 S at 1.50 Å and 2 Dy at 2.42 and 2.51 Å", "O4 and O6": "1 Te at 1.89 to 1.92 Å, 1 Cu at 1.94 to 2.04 Å and 1 Dy at 2.27 to 2.47 Å", "O5": "1 Te at 1.88 Å and 2 Dy at 2.31 and 2.33 Å"}, "shortest_distances_of_other_pairs_Å": {"Dy–Cu": 3.38, "Dy–Dy": 3.79}, "lowest_mixture_of_other_formulas": [{"formula": "Dy4(Te4O10)(SO4)4", "space_group": "P-1", "share_of_atoms": 0.905, "formation_energy_eV_per_atom": -2.112, "structure_is_by_analogy": true}, {"formula": "CuO", "space_group": "C2/c", "share_of_atoms": 0.095, "formation_energy_eV_per_atom": -0.771, "structure_is_from": "the Materials Project"}], "energy_above_that_mixture_meV_per_atom": -12}, "measured": ["Measured at 100 K: a = 5.171 Å, b = 7.830 Å, c = 8.118 Å, α = 62.48°, β = 73.96° and γ = 85.17° (Lin et al., Chemistry of Materials, 2014; COD 4001914). The relaxed volume is 0.2% smaller. In the measured cell, the relaxed fractional coordinates put every atom within 0.04 Å of its measured place.", "Measured: volume 13.32 Å³/atom (100 K, diffraction)."], "notes_on_the_results": {"notes": ["Through its 8 O, Dy shares edges with 2 Dy, 1 Cu, 1 Te and 1 S, and corners with 2 Te and 2 S. Through its 6 O, Cu shares edges with 2 Dy, and corners with 4 Te and 2 S. Through its 3 O, Te shares an edge with 1 Dy, and corners with 2 Dy and 2 Cu. Through its 4 O, S shares an edge with 1 Dy, and corners with 2 Dy and 1 Cu.", "The formation energy is relative to hcp Dy (taken without spin, though weak 5d moments would lower that metal by about 20 meV per atom in r²SCAN with 4f frozen), fcc Cu, trigonal Te, orthorhombic S₈ and O₂ molecules.", "The relaxed crystal is itself among the listed phases, one from the Materials Project, and the Materials Project or the COD lists a sample in its space group.", "In VASP's r²SCAN, the gap with spin–orbit coupling is 1.66 eV, against 1.67 eV without it.", "Without a U, the gap in r²SCAN of a compound with moments on an open d shell can be several times too narrow."]}, "run_times": {"relaxation_and_ground_state": ["The learned potential PET-OMat, first guess at the structure, which DFT may not use (21 atoms): 18 s on 4 vCPUs (AMD EPYC).", "Our DFT code, r²SCAN single point, 17 runs (spin-polarised): from 9 s (21 atoms, 48 k-points, light settings) to 1.7 min (42 atoms, 80 k-points) on 16 vCPUs (AMD EPYC), summing to 5.9 min.", "Our DFT code, r²SCAN single point (21 atoms, 45 k-points, light settings): 15 s on 4 vCPUs (AMD EPYC).", "Our DFT code, r²SCAN relaxation (21 atoms, 45 k-points, spin-polarised, 7 steps): 20 s on 16 vCPUs (AMD EPYC).", "Our DFT code, r²SCAN single point with band energies, 2 runs (42 atoms, 80 k-points, spin-polarised): 96 s (bands at 94 k-points) and 2.1 min (bands at 45 k-points) on 16 vCPUs (AMD EPYC)."]}}